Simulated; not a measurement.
{"formula": "NbNi2B2", "space_group": "I4/mmm", "property": "optical response and colour of a metal", "method": {"name": "r²SCAN", "program": "dft", "known_error": "In our tests on 21 metals, its reflectance near 633 nm missed the measured one by 4 percentage points in the median, but by 19 to 28 in copper, TiN and AuAl₂, and in an earlier test by 38 in VN."}, "notes": ["The spectrum is that of independent particles, without local fields or spin–orbit coupling. The free electrons' damping isn't calculated, but taken as 0.1 eV. The transitions between bands are smeared by 0.1 eV, and their lifetimes, which would smooth peaks and dips, are left out.", "A reflectance is a flat surface's at normal incidence, and the colour is that of its mirror reflection in daylight. They and ε are means over polarisations. The film is free-standing and has that mean ε, and the sunlight is AM1.5G. The sphere is far smaller than the wavelength, and a value for a range is a mean over photon energy.", "These are the figures of the magnetic order that is given, and can change much with that order. The plasma energy and colour can be far off if the moments are false.", "The lowest plasmon is taken as the first energy at which ε₁ rises through zero with an ε₂ under 2, or under 5 if that zero is sharp. The strongest peak of energy loss can lie far higher. Over 8 eV ε₁ often grazes zero, so the plasmon can be many eV wide, and another zero could have counted. Its energy hasn't been tested against measurement."], "caution": "The crystal's structure or ground state is in some doubt; see the notes after the results.", "structure": {"cell": {"a": 3.326, "c": 8.725}, "sites": [["Nb", "2a", 0, 0, 0], ["Ni", "4d", 0, 0.5, 0.25], ["B", "4e", 0, 0, 0.3983]], "relaxed_in": "r²SCAN", "starting_structure": "a calculated one from the Alexandria database"}, "values": {"unscreened_plasma_energy_of_free_electrons_eV": 5.11, "least_unscreened_plasma_energy_over_polarisations_eV": 4.04, "polarisation_of_plasmon_and_onset": "along c", "lowest_plasmon_eV": 21.29, "interband_onset_eV": null, "reflectance_percent": {"450 nm": 45, "550 nm": 55, "633 nm": 56, "650 nm": 56}, "permittivity_at_633_nm": {"ε1": -0.99, "ε2": 22}, "interband_ε2": {"0.5 eV": 70, "0.75 eV": 41, "1 eV": 28, "1.25 eV": 23, "1.5 eV": 22, "2 eV": 21, "3 eV": 12, "5 eV": 9.6}, "plasmonic_quality_−ε1/ε2_at_633_nm": 0.05, "colour_CIELAB": {"L*": 79, "a*": -2, "b*": 9, "C*": 10}, "sunlight_absorbed_by_an_opaque_piece_percent": 40, "daylight_through_a_10_nm_film_percent": 24, "width_of_hyperbolic_range_eV": 0.0, "absorption_of_a_small_sphere_in_water_um2_per_um3": {"400 to 700 nm": 17, "700 to 1350 nm": 5.3}, "mean_interband_ε2_from_800_to_2500_nm": 33}, "ground_state": {"method": "r²SCAN", "program": "dft", "energy_above_hull_meV_per_atom": 13, "magnetic_order": "antiferromagnetic", "kind_of_order_is_decided_in_this_method": false}, "notes_on_the_results": {"notes": ["The free electrons' plasma energy is 5.11 eV (4.2 across c and 6.5 along c). The plasmon is given for light polarised along c, where the crystal conducts best. That polarisation's ε₁ first rises through zero at 2.90 eV, but with an ε₂ of 7.9 that is too damped to count as a plasmon. The lowest zero that is sharp, or has little loss, is the plasmon at 21.29 eV.", "Up to 8 eV, the mean ε₂ of the transitions between bands has a local peak of 14 at 4.2 eV. For light polarised along c, the ε₂ of the transitions between bands is already over 1 at 0.3 eV, the lowest energy that is looked at, so no onset is given. A clear window, in which it stays under 1 just above the plasmon, is looked for only where the plasmon lies under 5 eV.", "At 633 nm, by axis, ε is 0.96 + 24i across c and −4.9 + 16i along c.", "The absorption of a small sphere of it in water has no strong, clear peak between 0.5 and 5 eV, but rises to 53 μm² per μm³ by 5 eV. The sphere's plasmon needs ε₁ near −3.5 and a small ε₂.", "From 1.32 eV to 2.01 eV, ε₁ is negative for one polarisation and positive for another, and that is the widest of several such stretches. But to count as hyperbolic it has to be larger in size than ε₂ in both, and no such range is 0.05 eV wide. Within that stretch it comes nearest at 1.84 eV, where ε is 2.5 + 24i across c and −5.4 + 16i along c.", "The remaining notes are on the crystal's structure and ground state.", "The magnetic order is undecided, since the lowest states are too close to rank with confidence. DFT often gives a metal weak moments that the real one lacks, so this one's may not be real."]}, "run_times": {"this_property": ["r²SCAN single point with independent-particle optics (10 atoms, 972 k-points, 120 bands, k·p interpolation between the k-points, spin-polarised): 86 s on 16 vCPUs (AMD EPYC)."]}}